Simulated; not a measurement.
{"formula": "C16H17ClN2O3", "space_group": "P-1", "property": "Bader charges", "method": {"name": "r²SCAN+rVV10, with Bader's analysis of the density", "program": "our DFT code", "known_error": "In our tests on over 100 crystals, our DFT code's and VASP's mean charges of an element differed by 0.01 e in the median, and by about 0.3 e at most, in perchlorates, where our DFT code's match a calculation with all the electrons."}, "notes": ["Sites are numbered by element in the order of the structure's list, and are given only where an element's atoms differ by 0.05 e or more.", "A Bader charge is not an oxidation state: in a salt it's usually smaller, and in an alloy it also counts how the atoms share the space.", "Our own script averages the atoms' charges, and gives any maximum of the density on a bond between two like atoms of a non-metal or metalloid to those atoms.", "The remaining notes are on the crystal's structure and ground state.", "In a crystal of molecules, the gap in r²SCAN+rVV10 was typically 35 to 45% narrower than by G₀W₀ in our tests."], "structure": {"cell": {"a": 7.117, "b": 8.1, "c": 12.804, "alpha": 87.96, "beta": 80.44, "gamma": 76.37}, "sites": [["C", "2i", 0.0243, 0.2381, 0.4732], ["C", "2i", 0.0302, 0.6164, 0.3574], ["C", "2i", 0.0485, 0.4575, 0.7251], ["C", "2i", 0.0724, 0.0821, 0.3083], ["C", "2i", 0.0962, 0.3056, 0.5541], ["C", "2i", 0.179, 0.7516, 0.5133], ["C", "2i", 0.2317, 0.6032, 0.3463], ["C", "2i", 0.2729, 0.1632, 0.0216], ["C", "2i", 0.3032, 0.6716, 0.4253], ["C", "2i", 0.314, 0.1576, 0.9117], ["C", "2i", 0.3219, 0.6544, 0.9139], ["C", "2i", 0.3571, 0.1391, 0.3794], ["C", "2i", 0.3931, 0.2267, 0.0761], ["C", "2i", 0.406, 0.7275, 0.0883], ["C", "2i", 0.4452, 0.7193, 0.9778], ["C", "2i", 0.4726, 0.2127, 0.8559], ["H", "2i", 0.0107, 0.978, 0.345], ["H", "2i", 0.0412, 0.8297, 0.7275], ["H", "2i", 0.0791, 0.5665, 0.9177], ["H", "2i", 0.1325, 0.5999, 0.0436], ["H", "2i", 0.1483, 0.1193, 0.0628], ["H", "2i", 0.1918, 0.0287, 0.2453], ["H", "2i", 0.2504, 0.3011, 0.5476], ["H", "2i", 0.2405, 0.8019, 0.5735], ["H", "2i", 0.272, 0.5415, 0.7511], ["H", "2i", 0.2825, 0.6856, 0.133], ["H", "2i", 0.3295, 0.5359, 0.2793], ["H", "2i", 0.3619, 0.2373, 0.1615], ["H", "2i", 0.401, 0.2582, 0.387], ["H", "2i", 0.4081, 0.052, 0.442], ["H", "2i", 0.4316, 0.0834, 0.3032], ["H", "2i", 0.4597, 0.6597, 0.4187], ["H", "2i", 0.5001, 0.2096, 0.7702], ["O", "2i", 0.047, 0.5007, 0.1862], ["O", "2i", 0.2283, 0.4761, 0.6961], ["O", "2i", 0.366, 0.6472, 0.8152], ["N", "2i", 0.1473, 0.1689, 0.3834], ["N", "2i", 0.1641, 0.6062, 0.9638], ["Cl", "2i", 0.1651, 0.078, 0.8423]], "relaxed_in": "r²SCAN+rVV10", "starting_structure": "a measured one from the Crystallography Open Database"}, "values": {"mean_charges_e": {"C": 0.26, "H": 0.14, "O": -1.26, "N": -1.3, "Cl": -0.25}, "charges_of_unlike_sites_e": {"C1": 0.46, "C2": -0.02, "C3": 1.64, "C4": 0.35, "C5": -0.03, "C6": -0.03, "C7": -0.04, "C8": 0.02, "C9": -0.04, "C10": 0.03, "C11": 1.53, "C12": 0.36, "C13": 0.0, "C14": -0.03, "C15": -0.02, "C16": 0.01, "H1": 0.04, "H2": 0.03, "H3": 0.5, "H4": 0.48, "H5": 0.08, "H6": 0.03, "H7": 0.06, "H8": 0.05, "H9": 0.66, "H10": 0.08, "H11": 0.08, "H12": 0.1, "H13": 0.04, "H14": 0.01, "H15": 0.04, "H16": 0.06, "H17": 0.08, "N1": -1.26, "N2": -1.34}, "mean_basin_volumes_Å3": {"C": 9.4, "H": 5.6, "O": 16.2, "N": 13.3, "Cl": 29.7}}, "ground_state": {"method": "r²SCAN+rVV10", "program": "our DFT code", "energy_above_hull_meV_per_atom": 191, "magnetic_order": "none"}, "notes_on_the_results": {"notes": ["The remaining notes are on the crystal's structure and ground state.", "Its volume ends 6% smaller than in the measured structure from which it began. The calculation leaves out thermal and zero-point expansion."]}, "run_times": {"this_property": ["Our DFT code, r²SCAN+rVV10 single point with Bader charges (78 atoms, 60 k-points): 51 s on 16 vCPUs (AMD EPYC)."]}}